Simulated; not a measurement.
{"formula": "SrTe", "space_group": "Fm-3m", "property": "an insulator's gap by GW with its levels iterated, and r²SCAN's screening held", "method": {"name": "evGW₀, starting from the crystal as relaxed in r²SCAN+rVV10", "program": "VASP 6.6.1; our DFT code", "as_run": ["evGW₀, by VASP on top of our DFT code's G₀W₀, on the structure that r²SCAN+rVV10 relaxed in our DFT code, without spin–orbit coupling or phonons. The levels in G are iterated, while the orbitals and the screening stay r²SCAN's."], "by_quantity": ["band gap, least direct gap: evGW₀"], "in_general": "The quasiparticle levels are put back into the Green's function until they reproduce themselves, while the orbitals and the screening stay r²SCAN's. That suits s and p semiconductors, and fails where r²SCAN's bands are poor. Spin–orbit coupling and phonons are left out. On nine simple solids it missed measured gaps, with phonons' effect removed, by 0.1 eV on average and 0.4 at worst. Our DFT code calculates the first step and VASP the further cycles. Our own scripts extrapolate the first step in plane waves and k-points, add the cycles' change, and interpolate onto denser bands."}, "notes": ["evGW₀, by VASP on top of our DFT code's G₀W₀, on the structure that r²SCAN+rVV10 relaxed in our DFT code, without spin–orbit coupling or phonons. The levels in G are iterated, while the orbitals and the screening stay r²SCAN's.", "Spin–orbit coupling on Te can narrow the gap by tenths of an eV or more where its p or d states form a band edge, above all a degenerate one."], "values": {"band_gap_by_evGW₀_in_eV": 3.48, "least_direct_gap_by_evGW₀_in_eV": 4.3}, "structure": {"cell": {"a": 6.666}, "sites": [["Sr", "4a", 0, 0, 0], ["Te", "4b", 0.5, 0.5, 0.5]], "relaxed_in": "r²SCAN+rVV10", "starting_structure": "a calculated one from the Materials Project"}, "notes_on_the_results": {"notes": ["Band gap by evGW₀: 3.48 eV, indirect, from Γ to X. The least direct gap is 4.30 eV, at X.", "Between the two edge states r²SCAN gives a gap of 2.12 eV, one step of GW from it gives 3.30 and evGW₀ gives 3.48.", "One step keeps only the share Z of the correction, 0.79 at the top and 0.81 at the bottom, and iterating the levels restores part of the rest.", "Convergence: the first step is our DFT code's, extrapolated in its k-mesh and basis, with a remainder that is fitted to higher cutoffs in small cells. What the cycles add to it is VASP's, on 27 k-points with the screening cut off at 100 eV. The numerical error is about ±0.09 eV, its largest part from the first step's extrapolations."], "on_the_method": {"caveats": ["The numerical error is about ±0.09 eV, its largest part from the first step's extrapolations."], "uncertainty_of_the_calculation": {"band gap": "0.09 eV"}}}, "run_times": {"this_calculation": ["Our DFT code, G₀W₀@r²SCAN quasiparticle energies with their ground state, 6 runs (2 atoms): from 3 s (3×3×3 k-mesh, 181 bands, 100 eV screening cutoff) to 2.5 min (2×2×2 k-mesh, 1,358 bands, 400 eV screening cutoff) on 4 vCPUs (AMD EPYC), summing to 3.2 min.", "Our DFT code, r²SCAN+rVV10 single point with band energies (2 atoms, 5×5×5 k-mesh, bands at 7 k-points): 5 s on 4 vCPUs (Intel Xeon Platinum 8175M)."]}}